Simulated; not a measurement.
{"formula": "CuHg2AlS4", "space_group": "I-4", "property": "large polarons", "method": {"name": "r²SCAN, by Fröhlich's model and Feynman's solution of it, from the band masses, the Born charges and the vibrations at Γ", "program": "dft", "known_error": "In our tests on six simple semiconductors and halides, the electrons' coupling lay within 20% of the value that follows from measurements in five (listed by Devreese, arXiv:cond-mat/0004497) and was half of it in CuCl (whose measured phonon we took from memory), and holes, edges of d or f bands and compounds of Pb, Bi or Po weren't tested."}, "notes": ["Spin–orbit coupling is left out. Where an edge is made of the levels of Hg, other than s levels, it can change that carrier's mass severalfold, and the other values change with the mass.", "Masses are in electron masses, at the polar phonons' energy from each band edge, and α is the Fröhlich coupling. The model leaves out short-range forces, which can trap a carrier whatever its α.", "The remaining notes are on the crystal's structure and ground state.", "r²SCAN puts Cu's and Ag's filled d levels too high, so such a compound's gap is typically 0.6 to 1.1 eV too narrow, and can close."], "caution": "Some of these results are doubtful; see the notes after them.", "structure": {"cell": {"a": 5.647, "c": 10.941}, "sites": [["Cu", "2a", 0, 0, 0], ["Hg", "2b", 0, 0, 0.5], ["Hg", "2c", 0, 0.5, 0.25], ["Al", "2d", 0, 0.5, 0.75], ["S", "8g", 0.2056, 0.2531, 0.8745]], "relaxed_in": "r²SCAN", "starting_structure": "a calculated one from the Alexandria database"}, "values": {"electron_frohlich_coupling": 0.505, "electron_polaron_binding_meV": 11, "electron_polaron_mass_m_e": 0.12, "hole_frohlich_coupling": 1.35, "hole_polaron_binding_meV": 29, "hole_polaron_mass_m_e": 1.3, "mean_longitudinal_polar_phonon_meV": 21}, "ground_state": {"method": "r²SCAN", "program": "dft", "energy_above_hull_meV_per_atom": 16, "magnetic_order": "none"}, "notes_on_the_results": {"notes": ["ε∞ is 8.46 and ε₀ is 16.4, and 1/ε∞ − 1/ε₀, as a mean over directions, is 0.0567. The longitudinal polar modes that screen most lie between 7 and 55 meV. One mean stands for them only roughly.", "Electrons, at Γ: the conductivity mass is 0.11, and α uses ⟨√m⟩² = 0.11. Summed over the polar modes, α is 0.50, and with a mean phonon of 21 meV the length √(ħ/2mω) is 40.8 Å. The polaron is bound by 10.9 meV, and its mass is 0.12.", "Holes, at Γ: the conductivity mass is 0.95, and α uses ⟨√m⟩² = 0.77, over 2 bands. Summed over the polar modes, α is 1.35, and with a mean phonon of 21 meV the length √(ħ/2mω) is 15.2 Å. The polaron is bound by 29.3 meV, and its mass is 1.3. With the band's anisotropy, the coupling adds to the polaron's mass, to first order, as α = 1.64 would in a round band. By direction and band, the masses run from about 0.11 to 4.3 or more, so one mass stands for them only roughly. The band is no ellipsoid, and by a rough estimate its warping could change the polaron's mass by a tenth to a fifth.", "Each band within 0.12 eV of an edge is calculated out to 0.4 Å⁻¹ from it, and interpolated smoothly between the calculated directions. The conductivity mass is from the carriers' mean squared speed in those bands, by Boltzmann's weights. Their kT is set to two fifths of the phonons' energy, so that a parabolic band's current would be carried at that energy.", "For the coupling and the range of masses, a band is taken as a parabola in each direction, which understates α and the polaron's mass where it flattens further out. Where it doesn't reach the phonons' energy, the parabola is fitted where it comes nearest to that, and is rough. In the coupling, a split-off band counts by its Boltzmann factor at 300 K, or is left out if it's over 0.04 eV away and flat in some direction. A polaron's mass is the conductivity mass times the factor that Feynman's whole solution gives for the ellipsoid that best fits its band.", "With so narrow a calculated gap, ε∞ and a light band's mass can be far off, and the polarons' values with them."]}, "run_times": {"this_property": ["r²SCAN DFPT Γ-point phonons, permittivity and Born charges with their ground state (8 atoms, 245 k-points, 2,016-point k-mesh for the field's response in a reduced basis): 11 min on 16 vCPUs (AMD EPYC).", "r²SCAN single point with band energies, 2 runs (8 atoms, 128 k-points): 10 s (bands at 49 k-points) and 45 s (bands at 169 k-points) on 4 vCPUs.", "Together these used 3.1 vCPU-hours."]}}